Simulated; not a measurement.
{"material": "amorphous La₃₁Ti₃₀Ta₂₈W₁₁ oxide", "family": "optical oxide films and glasses", "design": {"base": "Ti", "second": "Ta", "second_percent": 28, "third": "W", "third_percent": 11, "fourth": "La", "fourth_percent": 31}, "nominal_atomic_percent": {"La": 10.02, "O": 67.69, "Ta": 9.05, "Ti": 9.69, "W": 3.55}, "method": "One cell of this glass, which learned potentials quenched from the melt and DFT then relaxed. One cell's values scatter about the glass's. Springs kept the hot anions from pairing. So fast a quench leaves more disorder than a real glass has, and the composition may really crystallise or unmix. VASP then calculated the cells in r²SCAN+rVV10 at one k-point, without spin. A cell counts as relaxed if no force is over 0.15 eV/Å. A learned potential proposes how the ions follow a strain or a field, and directions in which it slides are pinned. That can leave one cell's modulus a fifth too high. The moduli are Voigt's averages, an upper bound. Neighbours are counted within 1.32 times the cation's usual distance to its three nearest anions, and their means are over the cations. The mean bond length averages each kind of bond's median. The formation energy is from the elements' crystals and molecules, whose runs had their own cutoff and k-meshes, with no correction. The electrons' responses are plain r²SCAN's. The spectrum is of independent electrons on a finer mesh, with the empty bands raised by HSE06's shift. Tauc's line is fitted where α is 30,000 to 200,000 per cm, and no gap is given where it ends well below the cells' lowest transitions. The index is at 633 nm, from ε∞ in a finite field, with that spectrum's dispersion.", "check_against_measurements": {"summary": "Against measurements on dense films and bulk glasses of oxides and oxynitrides, this method's mean error, and its root-mean-square error in a change, were: density 1% low and 5% (45 cases); Young's modulus 18% low and 21% (29 cases); index 1% high and 3% (34 cases); dielectric constant κ 3% low and 37% (76 cases); Tauc gap 13% low and 23% (31 cases, and 1 with no value). Over amorphous materials of all sorts, they were 1% high and 2% for 50 bond lengths, and 1% high and 13% for 53 coordination numbers. No formation energy or thermal conductivity was compared.", "properties": {"density": {"bar": "met", "least_change_taken_as_resolved": "12%"}, "Young's modulus": {"bar": "missed, with an error in a change of 21% (23% among films), against a bar of 11% and 64% for predicting no change", "least_change_taken_as_resolved": "26%"}, "refractive index": {"bar": "missed, with an error in a change of 4.1% among films, against a bar of 3.5% and 19% for predicting no change", "least_change_taken_as_resolved": "7%"}, "dielectric constant κ": {"bar": "missed, with an error in a change of 37% (45% among films), against a bar of 15% and 90% for predicting no change", "least_change_taken_as_resolved": "57%"}, "Tauc gap": {"bar": "missed, with an error in a change of 23%, against a bar of 9% and 39% for predicting no change", "least_change_taken_as_resolved": "26%"}, "mean bond length": {"bar": "missed, with an error in a change of 2.7% among films, against a bar of 2% and 22% for predicting no change", "least_change_taken_as_resolved": "4%"}, "mean coordination number": {"bar": "missed, with an error in a change of 13% (15% among films), against a bar of 10% and 69% for predicting no change", "least_change_taken_as_resolved": "17%"}}}, "known_limit": "In the comparison with measurements, five of nine films with much La or Zr had a calculated κ of 1.6 to 1.8 times the measured one, though two of LaLuO₃ had a third too little. So a rise in κ that comes from adding either may not be real.", "atoms_in_the_cell": {"La": 11, "O": 68, "Ta": 9, "Ti": 10, "W": 3}, "density_g_per_cm3": 6.158, "youngs_modulus_gpa": 91.99, "mean_coordination": 6.606, "mean_bond_length_angstrom": 2.191, "formation_energy_ev_per_atom": -3.296, "bulk_modulus_gpa": 73.82, "shear_modulus_gpa": 35.591, "failures": [], "structure_from_the_learned_potential": {"cubic_cell_side_angstrom": 11.361, "positions_angstrom": {"La": [[1.317, 2.405, 3.409], [4.419, 11.352, 4.386], [6.171, 3.918, 1.085], [10.252, 8.282, 3.433], [1.156, 2.178, 9.112], [6.893, 11.287, 0.971], [4.77, 0.431, 9.037], [9.653, 5.566, 0.401], [6.118, 6.776, 9.848], [4.072, 7.577, 3.802], [2.212, 6.683, 9.934]], "O": [[2.597, 10.117, 5.583], [5.593, 6.243, 5.036], [9.065, 5.173, 2.885], [5.839, 6.491, 2.477], [3.124, 6.867, 6.104], [2.371, 4.272, 9.899], [11.198, 6.876, 1.772], [1.644, 8.23, 2.955], [2.157, 5.851, 4.06], [0.11, 2.048, 7.004], [6.905, 0.108, 4.406], [2.948, 2.034, 5.181], [2.187, 11.325, 8.129], [6.332, 4.328, 9.389], [8.686, 9.969, 8.152], [0.579, 8.313, 5.696], [10.387, 0.782, 9.756], [4.533, 0.467, 6.697], [10.99, 3.344, 10.634], [5.599, 9.157, 4.956], [8.574, 3.378, 0.67], [4.463, 4.321, 6.396], [10.948, 1.791, 1.619], [8.569, 2.941, 5.051], [9.18, 0.305, 0.668], [2.253, 9.463, 0.391], [4.004, 7.538, 11.001], [6.423, 6.586, 7.445], [7.804, 7.631, 3.587], [8.378, 2.275, 9.757], [4.703, 9.466, 9.345], [8.918, 10.193, 3.007], [6.331, 8.737, 0.092], [5.588, 2.202, 4.968], [11.209, 10.442, 6.881], [0.622, 6.012, 7.486], [2.46, 6.095, 1.198], [5.46, 1.567, 1.907], [6.704, 4.005, 3.404], [8.488, 4.268, 7.495], [4.164, 5.794, 8.607], [10.809, 8.511, 8.657], [8.714, 6.353, 9.142], [10.992, 3.442, 4.843], [8.833, 1.295, 7.228], [7.104, 0.079, 9.784], [4.8, 2.465, 10.81], [3.04, 2.93, 1.847], [7.299, 6.115, 0.427], [8.293, 1.485, 2.773], [4.671, 5.065, 11.152], [2.113, 8.578, 8.037], [0.196, 10.373, 2.382], [11.295, 6.288, 10.231], [9.556, 7.209, 6.913], [3.564, 2.568, 8.274], [4.601, 11.082, 0.209], [8.96, 7.952, 1.272], [8.237, 5.615, 5.336], [8.83, 9.305, 5.455], [10.64, 0.89, 4.323], [0.538, 4.348, 2.213], [11.043, 6.098, 4.592], [6.097, 2.241, 7.721], [2.483, 1.238, 10.806], [6.492, 9.453, 2.469], [3.717, 9.636, 2.747], [2.501, 0.371, 2.288]], "Ta": [[4.327, 2.35, 6.424], [7.291, 9.648, 4.312], [9.881, 0.434, 2.57], [7.168, 7.754, 1.583], [8.748, 0.396, 8.862], [1.166, 6.607, 5.813], [3.644, 1.475, 0.893], [9.792, 2.139, 11.316], [4.194, 4.001, 9.693]], "Ti": [[9.666, 4.707, 4.452], [4.473, 9.251, 11.042], [7.394, 3.18, 8.472], [10.505, 6.798, 8.667], [6.945, 5.817, 3.943], [4.662, 5.996, 6.763], [8.145, 6.029, 7.245], [7.206, 2.291, 4.101], [10.195, 1.954, 5.86], [9.841, 9.139, 7.083]], "W": [[1.645, 9.995, 7.095], [1.984, 9.845, 2.075], [1.242, 5.944, 2.416]]}}, "structure_relaxed_by_dft": {"cubic_cell_side_angstrom": 11.246, "positions_angstrom": {"La": [[1.149, 2.187, 3.646], [4.152, 11.023, 4.537], [6.293, 3.94, 0.779], [10.068, 8.131, 3.364], [1.107, 2.316, 8.997], [6.772, 11.185, 1.11], [4.388, 0.254, 9.098], [9.806, 5.684, 0.055], [6.284, 6.887, 9.524], [4.347, 7.17, 3.447], [2.744, 6.581, 10.429]], "O": [[1.636, 11.164, 5.045], [5.758, 5.81, 4.918], [8.983, 5.417, 2.809], [6.168, 6.016, 2.303], [3.514, 6.897, 5.902], [2.551, 4.42, 9.464], [0.063, 6.823, 1.638], [1.539, 7.984, 3.299], [2.323, 5.83, 4.184], [11.047, 2.205, 7.023], [6.435, 11.226, 3.845], [2.672, 2.448, 5.429], [1.721, 11.184, 7.889], [6.442, 4.29, 9.258], [8.752, 9.72, 8.46], [0.09, 8.705, 5.434], [10.362, 1.068, 9.713], [4.233, 0.371, 6.72], [10.957, 3.534, 10.586], [5.432, 8.969, 4.978], [8.699, 3.639, 0.721], [4.571, 4.186, 6.999], [10.828, 1.662, 1.577], [8.05, 2.014, 5.302], [8.986, 0.232, 0.353], [2.131, 9.155, 0.598], [4.155, 7.494, 1.043], [6.734, 6.451, 7.249], [7.667, 7.586, 3.547], [8.066, 2.174, 10.044], [4.228, 8.655, 9.821], [8.575, 10.031, 2.8], [6.51, 8.634, 11.214], [5.276, 2.064, 4.882], [10.496, 10.884, 6.517], [0.917, 6.391, 7.075], [2.509, 5.568, 1.467], [5.352, 1.749, 1.745], [6.876, 3.726, 3.33], [8.478, 3.981, 7.474], [4.358, 6.134, 8.438], [11.243, 8.863, 7.998], [9.212, 6.202, 8.919], [10.402, 3.176, 4.798], [8.519, 1.161, 7.704], [6.781, 11.18, 9.842], [4.631, 2.588, 10.633], [2.663, 2.766, 1.872], [7.411, 6.099, 0.124], [8.175, 1.429, 2.56], [4.698, 5.214, 10.752], [2.31, 8.902, 6.345], [0.028, 10.094, 2.383], [0.393, 6.704, 9.92], [9.513, 7.342, 6.812], [3.389, 2.335, 8.291], [4.457, 10.892, 0.388], [8.995, 7.852, 1.19], [8.558, 5.368, 5.273], [8.378, 9.448, 5.479], [10.333, 0.741, 4.192], [0.305, 4.323, 2.729], [11.186, 6.252, 4.478], [5.844, 2.116, 7.907], [2.502, 1.117, 10.59], [6.09, 9.027, 2.314], [3.502, 9.379, 3.034], [2.402, 0.241, 2.256]], "Ta": [[4.202, 2.305, 6.447], [7.028, 9.411, 4.141], [9.723, 0.315, 2.493], [7.215, 7.533, 1.457], [8.599, 0.191, 9.328], [1.53, 7.226, 5.537], [3.574, 1.553, 0.852], [9.772, 2.259, 0.018], [4.361, 3.983, 9.18]], "Ti": [[10.019, 4.798, 4.187], [4.615, 9.006, 0.26], [7.386, 2.877, 8.441], [10.917, 7.097, 8.339], [7.219, 5.429, 3.828], [4.879, 5.975, 6.634], [8.414, 5.775, 7.171], [6.943, 1.958, 3.991], [9.796, 1.554, 6.059], [9.569, 9.19, 6.895]], "W": [[1.074, 10.286, 6.509], [1.862, 9.696, 2.224], [1.243, 5.87, 2.631]]}}, "run_times": ["melt and quench on the learned potential PET-MAD-S 1.6 (with VASP's single points, to correct its pressure), 6 runs (99 to 102 atoms): 10,199 to 24,884 s each on 4 vCPUs (AMD EPYC).", "r²SCAN+rVV10 relaxation in VASP, 6 runs (99 to 102 atoms): 2,415 to 6,664 s each on 16 vCPUs (AMD EPYC, Intel Xeon).", "r²SCAN response to a field in VASP, 4 runs (99 to 102 atoms): 2,622 to 5,428 s each on 16 vCPUs (AMD EPYC, Intel Xeon).", "r²SCAN+rVV10 force constants in VASP, 4 runs (99 to 102 atoms): 816 to 2,669 s each on 16 vCPUs (AMD EPYC, Intel Xeon).", "r²SCAN+rVV10 elastic constants in VASP, 6 runs (99 to 102 atoms): 1,166 to 5,712 s each on 16 vCPUs (AMD EPYC, Intel Xeon).", "HSE06 levels in VASP, 4 runs (99 to 102 atoms): 395 to 686 s each on 16 vCPUs (AMD EPYC).", "r²SCAN optical spectrum in VASP, 4 runs (99 to 102 atoms): 818 to 1,493 s each on 16 vCPUs (AMD EPYC, Intel Xeon).", "a step, with no result: 4,790 s on 16 vCPUs (Intel Xeon)."]}